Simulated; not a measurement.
{"formula": "RbCuZrSe3", "space_group": "Cmcm", "property": "the gap and the moments in HISS, a hybrid with two range separations", "method": {"name": "a middle-range hybrid, starting from the crystal as relaxed in r²SCAN+rVV10", "program": "dft", "run_in": "HISS", "in_general": "HISS has exact exchange only at middle range (Lucero et al., 2012). Spin–orbit coupling and zero-point motion are left out. Allowing for those, in our tests it usually beat HSE06 in main-group semiconductors above 1.5 eV (tetrahedral ones mostly within 0.3), copper and silver halides, and wide-gap ionic crystals, though there it stays too narrow. Narrower gaps were too wide, and transition-metal oxides' by up to 3 eV. The DFT code gives the levels and the moments, and our own scripts find the band edges among them.", "caveats": ["The authors of HISS fitted its three parameters partly to the band gaps of a small set of solids, and this crystal may have been among them."]}, "notes": ["The DFT code calculated the crystal as relaxed in r²SCAN+rVV10, with no atom moved, in HISS, which has exact exchange only at middle range, on PBE: at most 36%, where two electrons are 0.8 Å apart, and none where they meet or are far apart."], "structure": {"cell": {"a": 3.891, "b": 15.067, "c": 10.187}, "sites": [["Rb", "4c", 0, 0.2543, 0.25], ["Cu", "4c", 0, 0.5346, 0.25], ["Zr", "4a", 0, 0, 0], ["Se", "4c", 0, 0.9374, 0.25], ["Se", "8f", 0, 0.3791, 0.5518]], "relaxed_in": "r²SCAN+rVV10", "starting_structure": "a calculated one from the Alexandria database"}, "values": {"band_gap_by_HISS_in_eV": 1.32, "excess_of_the_least_direct_gap_over_the_band_gap_by_HISS_in_eV": 0}, "notes_on_the_results": {"notes": ["Band gap (HISS): 1.32 eV, direct, at Γ. r²SCAN+rVV10's own gap is 0.48 eV, and direct."]}, "run_times": {"this_calculation": ["HISS single point with band energies (12 atoms, 81 k-points, bands at 5 k-points): 3.3 min on 16 vCPUs (AMD EPYC)."]}}